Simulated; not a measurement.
{"formula": "VN3S2Cl2", "space_group": "P-1", "property": "band gap", "method": {"name": "HSE06, without phonons or spin–orbit coupling, but for the values that name the coupling", "program": "dft", "known_error": "We have no test on such crystals, and in our tests on other compounds of early transition metals HSE06 was usually wider than the measured gap, mostly an edge of absorption, by 0.4 to 1.0 eV."}, "notes": ["HSE06's band edges were sought on its k-mesh, at points where the ground state's bands lie at or near their edges, and where its own levels pointed to a narrower gap. So a place that symmetry doesn't fix is usually taken from those bands, and is only rough.", "Coordinates of k are in the reciprocal axes of the conventional cell."], "caution": "The crystal's structure or ground state is in some doubt; see the notes after the results.", "structure": {"cell": {"a": 5.635, "b": 7.306, "c": 7.791, "alpha": 91.24, "beta": 98.18, "gamma": 108.22}, "sites": [["V", "2i", 0.249, 0.0131, 0.1384], ["N", "2i", 0.0619, 0.3633, 0.6415], ["N", "2i", 0.0808, 0.1273, 0.891], ["N", "2i", 0.3506, 0.905, 0.3154], ["S", "2i", 0.2329, 0.307, 0.7961], ["S", "2i", 0.2329, 0.7333, 0.4293], ["Cl", "2i", 0.2602, 0.2908, 0.2748], ["Cl", "2i", 0.3339, 0.7932, 0.9363]], "relaxed_in": "r²SCAN+rVV10", "starting_structure": "a calculated one from the Materials Project"}, "values": {"band_gap_eV": 1.73, "gap_type": "indirect", "valence_top_at": "near k = (−0.21, 0.55, 0.18)", "conduction_bottom_at": "near k = (−0.53, 0.3, 0.27)", "least_direct_gap_eV": 1.81, "least_direct_gap_at": "zone-boundary point k = (−0.5, 0.5, 0.5)", "band_gap_with_spin_orbit_eV": 1.73}, "ground_state": {"method": "r²SCAN+rVV10", "program": "dft", "energy_above_hull_meV_per_atom": 325, "band_gap_eV": 0.91, "magnetic_order": "none"}, "notes_on_the_results": {"notes": ["Spin–orbit coupling doesn't change the gap in r²SCAN on this structure, and so is taken not to change HSE06's.", "The remaining notes are on the crystal's structure and ground state.", "Started from a learned potential's guess instead, DFT relaxes the crystal into another form, with space group P-1 and 18.10 Å³ per atom, which is 3 meV per atom lower."]}, "run_times": {"this_property": ["HSE06 single point with band energies (16 atoms, 60 k-points, bands at 9 k-points): 51 s on 32 vCPUs (Intel Xeon).", "r²SCAN single point (16 atoms, 36 k-points): 14 s on 4 vCPUs (Intel Xeon).", "r²SCAN single point (16 atoms, 140 k-points): 10 s on 16 vCPUs (Intel Xeon).", "r²SCAN single point with band energies, 2 runs (16 atoms, 80 k-points): 10 s (bands at 62 k-points) and 21 s (bands at 246 k-points) on 16 vCPUs (Intel Xeon).", "r²SCAN+SOC single point with band energies (16 atoms, 60 k-points, with a search for the band edges over many further k-points): 29 s on 16 vCPUs (Intel Xeon).", "Together these used 47 vCPU-minutes.", "Of these, the runs added for a study of the band edges with spin–orbit coupling (methods run: r²SCAN, r²SCAN+SOC) used 20 vCPU-minutes.", "A calculation may also rest on runs that weren't added for it."]}}